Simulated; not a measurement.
{"formula": "BiSbS3", "space_group": "Pnma", "property": "band gap under pressure", "method": {"name": "r²SCAN+rVV10, from cells of slightly less and more volume with the shape and atoms relaxed, at 0 K", "program": "dft", "known_error": "In our tests of r²SCAN on nine mostly stiff crystals without moments, the gap's dE/d ln V was on average 1.0 eV from the measured one and its dE/dP 7 meV per GPa, though a soft crystal's error per GPa can be many times that."}, "notes": ["Its molecules, chains or layers are only weakly bound to one another, so the modulus, and any slope per GPa, is rough.", "The slopes leave out spin–orbit coupling, which can change them.", "The remaining notes are on the crystal's structure and ground state.", "Without spin–orbit coupling, the gap in r²SCAN+rVV10 of a compound of Pb, Bi or Po can be far wider than the real one, as it is in PbTe and Bi₂Te₃.", "With spin–orbit coupling a gap in r²SCAN+rVV10 is usually too narrow, so it needn't be nearer the real one than the gap without."], "values": {"gap_slope_with_pressure_meV_per_GPa": -101, "gap_slope_with_log_volume_eV": 3.2, "least_direct_gap_slope_with_log_volume_eV": 3.61, "hydrostatic_bulk_modulus_GPa": 31.6}, "structure": {"cell": {"a": 11.317, "b": 3.932, "c": 11.14}, "sites": [["Bi", "4c", 0.0083, 0.25, 0.1695], ["Sb", "4c", 0.3481, 0.25, 0.9595], ["S", "4c", 0.0501, 0.25, 0.624], ["S", "4c", 0.2069, 0.25, 0.3097], ["S", "4c", 0.3775, 0.25, 0.56]], "relaxed_in": "r²SCAN+rVV10", "starting_structure": "a calculated one from the Materials Project"}, "ground_state": {"method": "r²SCAN+rVV10", "program": "dft", "energy_above_hull_meV_per_atom": 2, "band_gap_eV": 1.34, "band_gap_with_spin_orbit_eV": 1.04, "magnetic_order": "none"}, "notes_on_the_results": {"notes": ["With 2% less and more volume (steps of 0.02 in ln V), and the shape and atoms relaxed, the pressure changes by +0.70 and −0.57 GPa, which is a bulk modulus of 31.6 GPa. Each 1% of volume changes a by 0.62%, b by 0.12% and c by 0.25%.", "The r²SCAN+rVV10 gap changes by −62 meV when squeezed and by +66 meV when stretched, so dE/d ln V is 3.20 eV and dE/dP is −101.2 meV per GPa.", "The least direct gap changes by −73 meV when squeezed and by +72 meV when stretched, so its dE/d ln V is 3.61 eV and its dE/dP is −114.3 meV per GPa."]}, "run_times": {"this_property": ["r²SCAN+rVV10 relaxation in a fixed cell, 8 runs (20 atoms, 90 k-points): from 13 s (1 step) to 51 s (8 steps) on 16 vCPUs (AMD EPYC), summing to 3.8 min.", "r²SCAN+rVV10 single point with band energies, 3 runs (20 atoms, 20 k-points, bands at 26 k-points): 9 to 12 s each on 16 vCPUs (AMD EPYC), summing to 32 s.", "Together these used 70 vCPU-minutes."]}}